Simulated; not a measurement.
{"formula": "BaCaTaN3", "space_group": "Cmcm", "property": "effective masses", "method": {"name": "r²SCAN without spin–orbit coupling or phonons, as the bare bands' conductivity masses, averaged over each edge's carriers at 300 K", "program": "The DFT code and BoltzTraP2 26.3.1", "known_error": "In our tests against HSE06 with spin–orbit coupling, r²SCAN's mean masses were 8% off for the electrons of 12 semiconductors and 13% off for the holes of nine, which were mostly too light."}, "notes": ["A carrier's mass is the harmonic mean over directions.", "The distance to the next band is the least at one k-point, among the states within 0.1 eV of the edge.", "Coordinates of k are in the reciprocal axes of the conventional cell.", "The remaining notes are on the crystal's structure and ground state.", "The gap in r²SCAN is typically 20 to 30% too narrow, by our tests."], "values": {"electron_mass_mₑ": 0.54, "electron_masses_by_direction_mₑ": {"along c": 0.39, "along a": 0.54, "along b": 0.85}, "electron_density_of_states_mass_mₑ": 0.75, "effective_density_of_conduction_states_at_300_K_per_cm3": 1.6e+19, "conduction_bottom_at": "zone-boundary point k = (0, 1, 0)", "distance_to_the_next_conduction_band_eV": 0.15, "hole_mass_mₑ": 0.85, "hole_masses_by_direction_mₑ": {"along c": 0.47, "along a": 0.83, "along b": 4.8}, "hole_density_of_states_mass_mₑ": 2.9, "effective_density_of_valence_states_at_300_K_per_cm3": 1.3e+20, "valence_top_at": "near k = (0.33, 1, 0)", "distance_to_the_next_valence_band_eV": 0.0}, "structure": {"cell": {"a": 6.022, "b": 11.388, "c": 5.809}, "sites": [["Ba", "4c", 0, 0.2468, 0.25], ["Ca", "4c", 0, 0.9299, 0.25], ["Ta", "4c", 0, 0.5544, 0.25], ["N", "4c", 0, 0.7222, 0.25], ["N", "8e", 0.2766, 0, 0]], "relaxed_in": "r²SCAN", "starting_structure": "a calculated one from the Alexandria database"}, "ground_state": {"method": "r²SCAN", "program": "dft", "energy_above_hull_meV_per_atom": 8, "magnetic_order": "none"}, "run_times": {"this_property": ["r²SCAN single point with band energies, 2 runs (12 atoms, 48 k-points): 8 s (bands at 1 k-point) and 11 s (bands at 58 k-points) on 4 vCPUs (AMD EPYC).", "r²SCAN single point with band energies, 5 runs (12 atoms, 48 k-points): from 12 s (bands at 260 k-points) to 18 s (bands at 320 k-points) on 16 vCPUs (AMD EPYC), summing to 76 s.", "BoltzTraP2, band interpolation and Boltzmann transport (12 atoms, 6 bands, 807 irreducible k-points): 19 s on 4 vCPUs (AMD EPYC).", "Together these used 23 vCPU-minutes."]}}